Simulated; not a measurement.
{"formula": "InP", "space_group": "F-43m", "property": "point defect", "of": {"defect": "interstitial Zn"}, "method": {"name": "HSE06 supercell at one k-point, with the atoms relaxed from where r²SCAN+rVV10 left them after a search in PBEsol, and corrected for its size, with r²SCAN+rVV10's changes of energy in a larger supercell of 128 atoms", "program": "VASP 6.6.1, with our DFT code for the band gap and the permittivities, and pydefect 0.10.1 for the correction", "known_error": "This sort of defect wasn't checked systematically, but donors' levels deeper than 0.1 eV were 0.3 eV from measured ones on average, and anion vacancies' 0.5 eV; those tests had no larger supercell and no relaxation in the hybrid. This method failed a later check on impurities of many sorts, though it would have passed without the cases in Ge. It missed 11 of 52 measured levels, and we allowed at most a fifth. With each missed one put at a band edge, it was off by 17% of the gap on average, and a guess of mid-gap by 24%. That leaves out 54 more, which it hadn't settled or hadn't been run for. Of the 33 in hosts other than Ge it missed 2, and was off by 9%, against that guess's 24%."}, "notes": ["Charges from +2 to 0 were calculated, in a supercell of 54 atoms whose images lie 12.5 Å apart. There, at one mean-value k-point, away from Γ, VASP relaxed eight defect structures with PBEsol, and then, with r²SCAN+rVV10, the best at each charge that the defect held. A relaxation stops, often at its first step in the second functional, once it is predicted to gain under 4 meV more in the first or 8 meV in the second, and that gain is counted. One that runs out of steps may have up to 50 meV left. The size correction (after Kumagai and Oba) uses a static permittivity of 12.5.", "VASP then relaxed the perfect cell and four of the defect's structures in HSE06, on the same lattice but without dispersion forces. The perfect cell's atoms hardly moved. The valence-band top is the perfect cell's highest level, moved by r²SCAN's step from its k-point to the true top, and the gap of 1.4 eV is HSE06's by our DFT code.", "Only its likeliest places were calculated, so a lower one may have been missed. Only the nearest neighbours are listed, so longer bonds may be left out."], "caution": "Some of these results are doubtful; see the notes after them.", "structure": {"cell": {"a": 5.886}, "sites": [["In", "4a", 0, 0, 0], ["P", "4c", 0.25, 0.25, 0.25]], "relaxed_in": "r²SCAN+rVV10", "starting_structure": "a measured one from the Crystallography Open Database"}, "values": {"host_band_gap_eV": 1.42}, "ground_state": {"method": "r²SCAN+rVV10", "program": "our DFT code", "energy_above_hull_meV_per_atom": 0, "magnetic_order": "none"}, "notes_on_the_results": {"notes": ["With r²SCAN+rVV10, VASP also relaxed the states that are stable or nearly so in a larger supercell, of 128 atoms whose images lie 16.6 Å apart, and corrected them likewise. That changed their energies by −0.06 eV at +2, +0.06 eV at +1 and +0.04 eV at 0. HSE06 wasn't run in that cell, and its energies at those charges are given the same changes. A still larger cell might move a level by up to as much again, either way.", "As the Fermi level rises through the gap, the defect's charge seems to go from +2 to +1, then 0. (+2/+1) isn't settled: at a charge of +1, the study in r²SCAN, with self-interaction taken out, traps its electron, and the hybrid binds it less than that study does, and by under 0.6 eV if at all, starting from a structure from that study. (+1/0) isn't settled: at a charge of +1, the study in r²SCAN, with self-interaction taken out, traps its electron, and the hybrid binds it less than that study does, and by under 0.6 eV if at all, starting from a structure from that study. It isn't known whether the defect can turn negative.", "Counting from the valence-band top, the study from r²SCAN+rVV10's energies, in the same gap, has (+2/+1) at 1.05 eV; (+1/0) not settled. That study's energy at a charge of +1 isn't plain r²SCAN's, whose self-interaction tends to spread a carrier. The trapped electron's energy is taken from its orbital, as calculated in the same structure without that carrier. Not all of that study's levels are settled.", "At a charge of +2, it has 4 P at 2.49 to 2.52 Å.", "The defect's own relaxation in HSE06 gained 0.01 eV at +2 and 0.01 eV at 0. With self-interaction taken out, the study in r²SCAN traps an electron 0.36 eV from the conduction-band bottom, at a charge of +1. Methods can differ by half an eV or more on such a carrier, even on one structure.", "These further numbers aren't settled. A state at a charge of +1 isn't counted, since a carrier is bound less than in r²SCAN with its self-interaction taken out. If it is counted, then by HSE06's own states, at +2, +1 and 0, (+2/+1) lies 0.11 eV below the conduction-band bottom, and (+1/0) lies 0.26 eV inside the conduction band.", "This defect has settled charges or levels only in r²SCAN+rVV10, so no other functional confirms them.", "Across a series of dopants between the atoms in this crystal, r²SCAN+rVV10, HSE06 and DD-RSH-CAM agree on the trend of the levels that all three give as values. Among 13 dopants, 31 pairs of those levels have the same charges and lie at least 5% of the gap apart in some functional, and all three put 31 of these pairs in the same order. That leaves out any level that one of them doesn't settle, on which they may agree less. On whether a dopant can turn positive, negative, both or neither anywhere in the gap, they agree for 12 of the 13 whose stable charges all three give.", "The remaining notes are on the crystal's structure and ground state.", "At its size, the gap in r²SCAN+rVV10 is typically 20 to 40% too narrow, by our tests, and can be under half the real one."]}, "run_times": {"this_property": ["Our DFT code, r²SCAN single point, 2 runs (2 atoms): 2 s (6×6×6 k-mesh) and 3 s (9×9×9 k-mesh) on 4 vCPUs (Intel Xeon).", "Our DFT code, r²SCAN single point with band energies, 3 runs (2 atoms): from 4 s (7×7×7 k-mesh, bands at 4 k-points) to 7 s (6×6×6 k-mesh, bands at 45 k-points) on 4 vCPUs, summing to 17 s.", "Our DFT code, HSE06 single point with band energies (2 atoms, 7×7×7 k-mesh, bands at 2 k-points): 11 s on 16 vCPUs (AMD EPYC).", "Our DFT code, r²SCAN DFPT Γ-point phonons, permittivity and Born charges with their ground state (2 atoms, 432 k-points, 2,000-point k-mesh for the density and further k-points of its own for the field's response): 14 s on 4 vCPUs (AMD EPYC).", "pydefect, finite-size charge corrections, 19 runs: 1 to 4 s each on 4 vCPUs, summing to 44 s.", "Its runs, timed or not, include those on the perfect crystal, and the semilocal search for the defect's structures."]}}